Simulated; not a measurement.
{"material": "amorphous B₀.₆Sc₀.₄O₁.₅ on GaN", "family": "amorphous insulators on GaN and silicon carbide", "design": {"channel": "GaN", "host": "B", "guest": "Sc", "share": 0.4, "nitrogen": 0}, "what": "one periodic stack of amorphous B₀.₆Sc₀.₄O₁.₅ and GaN(0001), with two interfaces", "formula": "Ga120Sc20B30H18N120O84", "method": "Quenched from the melt with the learned potential PET-MAD, and partly relaxed in r²SCAN with the channel's inner planes held. The barriers use this stack's line-up, HSE06 edges for the channel, and dielectric-dependent PBE0 edges for the vibrating glass. The channel is two mirrored halves, whose backs are capped with hydrogen and face each other across a gap.", "check_against_measurements": {"summary": "Barriers for holes were compared with 18 photoemission values from three groups, mostly of simple oxides on GaN. A change of insulator within one group's values was 0.63 eV off, against 1.03 eV for predicting no change, but among the metal oxides alone it was hardly better than predicting no change. Barriers for electrons failed the same check (1.6 eV off, no better than no change), and oxynitrides, the interface's own dipole and the other properties are unchecked.", "properties": {"barrier for holes": {"bar": "missed, with an error in a change of 0.63 eV, where 0.5 was allowed and predicting no change gives 1.03", "least_change_taken_as_resolved": "0.65 eV"}}, "failed": {"barrier for electrons": "an error in a change of 1.63 eV, against a bar of 0.50 and 1.60 for predicting no change"}}, "known_limit": "Against 12 measured cases on GaN and SiC, ten of this method's conduction edges were within about 0.8 eV, as often high as low. MgO's was about 3 eV too low, and that of an oxide of Al and Ti 1.5 eV too high. So a change in the barrier for electrons between insulators was no better than predicting none.", "caveats": ["By our own rule, a cell is partly crystallised if its cations' strongest Bragg peak is over half a perfect crystal's. Glassy ones have 0.15 to 0.4 of it, and some lie between.", "The hybrid's gaps of these glasses can miss those of real films by about 2 eV either way. Silica's is 9.9 eV against a measured 8.9 (Afanas'ev and Stesmans, 2000), and MgO's barriers on GaN are 2.3 eV for holes and 0.1 for electrons, against a measured 1.2 and 2.8 (Supardan and colleagues, 2019)."], "quench_ps": 14.1, "partly_crystallised": false, "strongest_bragg_peak_of_the_cations": 0.18, "barriers_ev": {"electrons": 2.596, "holes": 2.01}, "r2scan_gap_at_one_k_point_ev": 2.226, "largest_force_left_ev_angstrom": 0.273, "structure_from_learned_potential": {"lattice_angstrom": [[9.567, 5.524, 0.0], [-9.567, 5.524, 0.0], [0.0, 0.0, 46.982]], "sites_fractional": [["Ga", 0.9981, 0.5039, 0.5953], ["Ga", 0.1716, 0.8349, 0.5992], ["Ga", 0.992, 0.9965, 0.5979], ["Ga", 0.1661, 0.3359, 0.5979], ["Ga", 0.3298, 0.6625, 0.593], ["Ga", 0.3269, 0.1637, 0.5958], ["Ga", 0.4992, 0.4959, 0.5966], ["Ga", 0.6613, 0.8296, 0.5964], ["Ga", 0.4942, 0.9913, 0.5984], ["Ga", 0.6615, 0.3319, 0.5962], ["Ga", 0.8352, 0.6654, 0.595], ["Ga", 0.8349, 0.1628, 0.5993], ["N", 0.1661, 0.6689, 0.5823], ["N", 0.3349, 0.0012, 0.5834], ["N", 0.1575, 0.1647, 0.5841], ["N", 0.3348, 0.4961, 0.5824], ["N", 0.4976, 0.8306, 0.5822], ["N", 0.4948, 0.3291, 0.5824], ["N", 0.6667, 0.6643, 0.5834], ["N", 0.8276, 0.9962, 0.5829], ["N", 0.6651, 0.1628, 0.5864], ["N", 0.828, 0.4963, 0.582], ["N", 0.0037, 0.8351, 0.5845], ["N", 0.997, 0.3337, 0.5845], ["Ga", 0.1663, 0.6678, 0.5414], ["Ga", 0.3337, 0.9999, 0.5422], ["Ga", 0.165, 0.1664, 0.5424], ["Ga", 0.3336, 0.4986, 0.5414], ["Ga", 0.5004, 0.8339, 0.5413], ["Ga", 0.4993, 0.3328, 0.5415], ["Ga", 0.6665, 0.6664, 0.5419], ["Ga", 0.8328, 0.9998, 0.542], ["Ga", 0.6666, 0.1656, 0.5432], ["Ga", 0.8324, 0.4994, 0.5412], ["Ga", 0.0017, 0.8345, 0.5425], ["Ga", 0.9994, 0.3329, 0.5425], ["N", 0.0, 0.5, 0.5283], ["N", 0.1667, 0.8333, 0.5283], ["N", 0.0, 0.0, 0.5283], ["N", 0.1667, 0.3333, 0.5283], ["N", 0.3333, 0.6667, 0.5283], ["N", 0.3333, 0.1667, 0.5283], ["N", 0.5, 0.5, 0.5283], ["N", 0.6667, 0.8333, 0.5283], ["N", 0.5, 0.0, 0.5283], ["N", 0.6667, 0.3333, 0.5283], ["N", 0.8333, 0.6667, 0.5283], ["N", 0.8333, 0.1667, 0.5283], ["Ga", 0.0, 0.5, 0.4866], ["Ga", 0.1667, 0.8333, 0.4866], ["Ga", 0.0, 0.0, 0.4866], ["Ga", 0.1667, 0.3333, 0.4866], ["Ga", 0.3333, 0.6667, 0.4866], ["Ga", 0.3333, 0.1667, 0.4866], ["Ga", 0.5, 0.5, 0.4866], ["Ga", 0.6667, 0.8333, 0.4866], ["Ga", 0.5, 0.0, 0.4866], ["Ga", 0.6667, 0.3333, 0.4866], ["Ga", 0.8333, 0.6667, 0.4866], ["Ga", 0.8333, 0.1667, 0.4866], ["N", 0.1667, 0.6667, 0.473], ["N", 0.3333, 1.0, 0.473], ["N", 0.1667, 0.1667, 0.473], ["N", 0.3333, 0.5, 0.473], ["N", 0.5, 0.8333, 0.473], ["N", 0.5, 0.3333, 0.473], ["N", 0.6667, 0.6667, 0.473], ["N", 0.8333, 1.0, 0.473], ["N", 0.6667, 0.1667, 0.473], ["N", 0.8333, 0.5, 0.473], ["N", 0.0, 0.8333, 0.473], ["N", 1.0, 0.3333, 0.473], ["Ga", 0.1667, 0.6667, 0.4314], ["Ga", 0.3333, 1.0, 0.4314], ["Ga", 0.1667, 0.1667, 0.4314], ["Ga", 0.3333, 0.5, 0.4314], ["Ga", 0.5, 0.8333, 0.4314], ["Ga", 0.5, 0.3333, 0.4314], ["Ga", 0.6667, 0.6667, 0.4314], ["Ga", 0.8333, 1.0, 0.4314], ["Ga", 0.6667, 0.1667, 0.4314], ["Ga", 0.8333, 0.5, 0.4314], ["Ga", 0.0, 0.8333, 0.4314], ["Ga", 1.0, 0.3333, 0.4314], ["N", 0.0, 0.5, 0.4177], ["N", 0.1667, 0.8333, 0.4177], ["N", 0.0, 0.0, 0.4177], ["N", 0.1667, 0.3333, 0.4177], ["N", 0.3333, 0.6667, 0.4177], ["N", 0.3333, 0.1667, 0.4177], ["N", 0.5, 0.5, 0.4177], ["N", 0.6667, 0.8333, 0.4177], ["N", 0.5, 0.0, 0.4177], ["N", 0.6667, 0.3333, 0.4177], ["N", 0.8333, 0.6667, 0.4177], ["N", 0.8333, 0.1667, 0.4177], ["Ga", 0.0, 0.5, 0.3761], ["Ga", 0.1667, 0.8333, 0.3761], ["Ga", 0.0, 0.0, 0.3761], ["Ga", 0.1667, 0.3333, 0.3761], ["Ga", 0.3333, 0.6667, 0.3761], ["Ga", 0.3333, 0.1667, 0.3761], ["Ga", 0.5, 0.5, 0.3761], ["Ga", 0.6667, 0.8333, 0.3761], ["Ga", 0.5, 0.0, 0.3761], ["Ga", 0.6667, 0.3333, 0.3761], ["Ga", 0.8333, 0.6667, 0.3761], ["Ga", 0.8333, 0.1667, 0.3761], ["N", 0.1667, 0.6667, 0.3625], ["N", 0.3333, 1.0, 0.3625], ["N", 0.1667, 0.1667, 0.3625], ["N", 0.3333, 0.5, 0.3625], ["N", 0.5, 0.8333, 0.3625], ["N", 0.5, 0.3333, 0.3625], ["N", 0.6667, 0.6667, 0.3625], ["N", 0.8333, 1.0, 0.3625], ["N", 0.6667, 0.1667, 0.3625], ["N", 0.8333, 0.5, 0.3625], ["N", 0.0, 0.8333, 0.3625], ["N", 1.0, 0.3333, 0.3625], ["H", 0.3333, 1.0, 0.3407], ["H", 0.1667, 0.1667, 0.3407], ["H", 0.3333, 0.5, 0.3407], ["H", 0.5, 0.8333, 0.3407], ["H", 0.6667, 0.6667, 0.3407], ["H", 0.6667, 0.1667, 0.3407], ["H", 0.8333, 0.5, 0.3407], ["H", 0.0, 0.8333, 0.3407], ["H", 1.0, 0.3333, 0.3407], ["Ga", 0.0038, 0.5009, 0.006], ["Ga", 0.1682, 0.8348, 0.9982], ["Ga", 0.0012, 0.9948, 0.999], ["Ga", 0.1669, 0.3345, 0.9982], ["Ga", 0.3453, 0.6631, 0.9989], ["Ga", 0.3346, 0.1638, 0.9995], ["Ga", 0.5009, 0.4977, 0.0004], ["Ga", 0.6721, 0.8424, 0.0011], ["Ga", 0.4966, 0.9961, 0.9995], ["Ga", 0.6698, 0.3318, 0.9999], ["Ga", 0.836, 0.6704, 0.001], ["Ga", 0.8373, 0.1666, 0.003], ["N", 0.1756, 0.6672, 0.0113], ["N", 0.3334, 0.9988, 0.0142], ["N", 0.166, 0.1666, 0.0115], ["N", 0.3345, 0.4959, 0.014], ["N", 0.5015, 0.8332, 0.0143], ["N", 0.5016, 0.3329, 0.0137], ["N", 0.6657, 0.6689, 0.013], ["N", 0.8409, 0.0007, 0.0151], ["N", 0.6658, 0.1631, 0.0135], ["N", 0.8368, 0.5023, 0.0138], ["N", 0.0038, 0.833, 0.0147], ["N", 0.0027, 0.3347, 0.0148], ["Ga", 0.17, 0.6693, 0.0549], ["Ga", 0.3335, 0.0, 0.0551], ["Ga", 0.1664, 0.1665, 0.0542], ["Ga", 0.3335, 0.4995, 0.0551], ["Ga", 0.5002, 0.8337, 0.0553], ["Ga", 0.4996, 0.3331, 0.055], ["Ga", 0.6661, 0.667, 0.055], ["Ga", 0.8347, 0.9992, 0.0559], ["Ga", 0.6654, 0.1656, 0.0551], ["Ga", 0.8324, 0.5003, 0.0559], ["Ga", 0.0011, 0.834, 0.0553], ["Ga", 0.0009, 0.3326, 0.0563], ["N", 0.0, 0.5, 0.0689], ["N", 0.1667, 0.8333, 0.0689], ["N", 0.0, 0.0, 0.0689], ["N", 0.1667, 0.3333, 0.0689], ["N", 0.3333, 0.6667, 0.0689], ["N", 0.3333, 0.1667, 0.0689], ["N", 0.5, 0.5, 0.0689], ["N", 0.6667, 0.8333, 0.0689], ["N", 0.5, 0.0, 0.0689], ["N", 0.6667, 0.3333, 0.0689], ["N", 0.8333, 0.6667, 0.0689], ["N", 0.8333, 0.1667, 0.0689], ["Ga", 0.0, 0.5, 0.1106], ["Ga", 0.1667, 0.8333, 0.1106], ["Ga", 0.0, 0.0, 0.1106], ["Ga", 0.1667, 0.3333, 0.1106], ["Ga", 0.3333, 0.6667, 0.1106], ["Ga", 0.3333, 0.1667, 0.1106], ["Ga", 0.5, 0.5, 0.1106], ["Ga", 0.6667, 0.8333, 0.1106], ["Ga", 0.5, 0.0, 0.1106], ["Ga", 0.6667, 0.3333, 0.1106], ["Ga", 0.8333, 0.6667, 0.1106], ["Ga", 0.8333, 0.1667, 0.1106], ["N", 0.1667, 0.6667, 0.1242], ["N", 0.3333, 1.0, 0.1242], ["N", 0.1667, 0.1667, 0.1242], ["N", 0.3333, 0.5, 0.1242], ["N", 0.5, 0.8333, 0.1242], ["N", 0.5, 0.3333, 0.1242], ["N", 0.6667, 0.6667, 0.1242], ["N", 0.8333, 1.0, 0.1242], ["N", 0.6667, 0.1667, 0.1242], ["N", 0.8333, 0.5, 0.1242], ["N", 0.0, 0.8333, 0.1242], ["N", 1.0, 0.3333, 0.1242], ["Ga", 0.1667, 0.6667, 0.1658], ["Ga", 0.3333, 1.0, 0.1658], ["Ga", 0.1667, 0.1667, 0.1658], ["Ga", 0.3333, 0.5, 0.1658], ["Ga", 0.5, 0.8333, 0.1658], ["Ga", 0.5, 0.3333, 0.1658], ["Ga", 0.6667, 0.6667, 0.1658], ["Ga", 0.8333, 1.0, 0.1658], ["Ga", 0.6667, 0.1667, 0.1658], ["Ga", 0.8333, 0.5, 0.1658], ["Ga", 0.0, 0.8333, 0.1658], ["Ga", 1.0, 0.3333, 0.1658], ["N", 0.0, 0.5, 0.1795], ["N", 0.1667, 0.8333, 0.1795], ["N", 0.0, 0.0, 0.1795], ["N", 0.1667, 0.3333, 0.1795], ["N", 0.3333, 0.6667, 0.1795], ["N", 0.3333, 0.1667, 0.1795], ["N", 0.5, 0.5, 0.1795], ["N", 0.6667, 0.8333, 0.1795], ["N", 0.5, 0.0, 0.1795], ["N", 0.6667, 0.3333, 0.1795], ["N", 0.8333, 0.6667, 0.1795], ["N", 0.8333, 0.1667, 0.1795], ["Ga", 0.0, 0.5, 0.2211], ["Ga", 0.1667, 0.8333, 0.2211], ["Ga", 0.0, 0.0, 0.2211], ["Ga", 0.1667, 0.3333, 0.2211], ["Ga", 0.3333, 0.6667, 0.2211], ["Ga", 0.3333, 0.1667, 0.2211], ["Ga", 0.5, 0.5, 0.2211], ["Ga", 0.6667, 0.8333, 0.2211], ["Ga", 0.5, 0.0, 0.2211], ["Ga", 0.6667, 0.3333, 0.2211], ["Ga", 0.8333, 0.6667, 0.2211], ["Ga", 0.8333, 0.1667, 0.2211], ["N", 0.1667, 0.6667, 0.2347], ["N", 0.3333, 1.0, 0.2347], ["N", 0.1667, 0.1667, 0.2347], ["N", 0.3333, 0.5, 0.2347], ["N", 0.5, 0.8333, 0.2347], ["N", 0.5, 0.3333, 0.2347], ["N", 0.6667, 0.6667, 0.2347], ["N", 0.8333, 1.0, 0.2347], ["N", 0.6667, 0.1667, 0.2347], ["N", 0.8333, 0.5, 0.2347], ["N", 0.0, 0.8333, 0.2347], ["N", 1.0, 0.3333, 0.2347], ["H", 0.3333, 1.0, 0.2565], ["H", 0.1667, 0.1667, 0.2565], ["H", 0.3333, 0.5, 0.2565], ["H", 0.5, 0.8333, 0.2565], ["H", 0.6667, 0.6667, 0.2565], ["H", 0.6667, 0.1667, 0.2565], ["H", 0.8333, 0.5, 0.2565], ["H", 0.0, 0.8333, 0.2565], ["H", 1.0, 0.3333, 0.2565], ["B", 0.7257, 0.3276, 0.7224], ["Sc", 0.7789, 0.7865, 0.6601], ["B", 0.1017, 0.7593, 0.8072], ["O", 0.4361, 0.3818, 0.8003], ["O", 0.7715, 0.4675, 0.7155], ["O", 0.9341, 0.9703, 0.6365], ["O", 0.6383, 0.4756, 0.676], ["O", 0.5194, 0.8877, 0.791], ["O", 0.8475, 0.7171, 0.8309], ["O", 0.8559, 0.1648, 0.9646], ["O", 0.4773, 0.158, 0.8635], ["O", 0.3064, 0.5338, 0.6746], ["O", 0.9432, 0.331, 0.8073], ["B", 0.1848, 0.5612, 0.7608], ["B", 0.7961, 0.9314, 0.8112], ["B", 0.7769, 0.6561, 0.7634], ["Sc", 0.3128, 0.7015, 0.8286], ["O", 0.8516, 0.587, 0.7647], ["O", 0.2196, 0.1855, 0.7649], ["O", 0.122, 0.268, 0.8146], ["Sc", 0.424, 0.3859, 0.7582], ["O", 0.8308, 0.9873, 0.6777], ["Sc", 0.2424, 0.993, 0.8628], ["Sc", 0.743, 0.7423, 0.8977], ["B", 0.7406, 0.9923, 0.9012], ["O", 0.8397, 0.6991, 0.9631], ["O", 0.0696, 0.8656, 0.8066], ["O", 0.8529, 0.7821, 0.7495], ["B", 0.2978, 0.7626, 0.8853], ["O", 0.9304, 0.9653, 0.8182], ["O", 0.4963, 0.1463, 0.9152], ["O", 0.4626, 0.9583, 0.9611], ["O", 0.1217, 0.2365, 0.9248], ["O", 0.1343, 0.7437, 0.7124], ["B", 0.9197, 0.8181, 0.9488], ["B", 0.9143, 0.5918, 0.6458], ["Sc", 0.8614, 0.9263, 0.7186], ["O", 0.1805, 0.3772, 0.6362], ["O", 0.2137, 0.028, 0.9029], ["O", 0.7486, 0.4789, 0.8196], ["O", 0.6619, 0.2275, 0.7035], ["B", 0.4974, 0.613, 0.9482], ["O", 0.9226, 0.8159, 0.9196], ["O", 0.6751, 0.3495, 0.9622], ["O", 0.3041, 0.6425, 0.877], ["O", 0.3166, 0.6309, 0.6318], ["B", 0.1678, 0.1927, 0.7382], ["O", 0.7086, 0.8064, 0.7991], ["O", 0.6334, 0.8013, 0.635], ["O", 0.2057, 0.8643, 0.637], ["O", 0.9828, 0.9573, 0.9594], ["B", 0.5736, 0.6893, 0.7155], ["Sc", 0.8649, 0.4286, 0.7873], ["O", 0.2677, 0.3148, 0.7246], ["O", 0.2805, 0.4192, 0.8724], ["O", 0.991, 0.6242, 0.8154], ["O", 0.6526, 0.3629, 0.6346], ["O", 0.0402, 0.9083, 0.8554], ["O", 0.69, 0.9129, 0.9634], ["O", 0.3231, 0.8239, 0.6777], ["O", 0.5004, 0.5522, 0.7255], ["O", 0.2257, 0.7737, 0.8022], ["Sc", 0.9465, 0.6854, 0.7237], ["O", 0.7354, 0.3007, 0.7514], ["O", 0.3805, 0.0564, 0.6647], ["O", 0.2889, 0.1356, 0.8285], ["O", 0.5186, 0.4863, 0.6364], ["O", 0.3058, 0.1829, 0.6336], ["Sc", 0.3108, 0.9807, 0.9366], ["Sc", 0.4978, 0.2686, 0.825], ["Sc", 0.6255, 0.6093, 0.8193], ["Sc", 0.5067, 0.8496, 0.9343], ["O", 0.6293, 0.8023, 0.7334], ["O", 0.7148, 0.0495, 0.9248], ["B", 0.3498, 0.1602, 0.658], ["Sc", 0.4554, 0.1384, 0.706], ["Sc", 0.3951, 0.4338, 0.6906], ["O", 0.8497, 0.6648, 0.6355], ["O", 0.4526, 0.9236, 0.6359], ["O", 0.1749, 0.4939, 0.8242], ["B", 0.9703, 0.8614, 0.8299], ["O", 0.522, 0.4417, 0.8502], ["O", 0.1618, 0.8463, 0.9604], ["O", 0.4972, 0.4974, 0.9592], ["O", 0.6476, 0.7536, 0.8585], ["O", 0.9936, 0.5532, 0.6321], ["O", 0.8534, 0.1395, 0.6378], ["B", 0.3322, 0.9153, 0.6516], ["O", 0.5266, 0.8699, 0.8405], ["O", 0.1688, 0.3999, 0.9627], ["B", 0.4945, 0.2058, 0.8905], ["Sc", 0.1375, 0.0999, 0.8026], ["O", 0.7413, 0.0163, 0.8171], ["B", 0.258, 0.5052, 0.647], ["B", 0.2648, 0.8378, 0.7039], ["O", 0.2186, 0.4847, 0.9165], ["B", 0.5963, 0.93, 0.8146], ["O", 0.2665, 0.8178, 0.8623], ["B", 0.1667, 0.3666, 0.9345], ["B", 0.7603, 0.4918, 0.6866], ["B", 0.6027, 0.2576, 0.7644], ["B", 0.2649, 0.507, 0.8891], ["O", 0.3361, 0.822, 0.9113], ["O", 0.0547, 0.5124, 0.7607], ["O", 0.0408, 0.0938, 0.729], ["O", 0.8867, 0.5518, 0.6744], ["O", 0.7009, 0.5597, 0.8852], ["B", 0.5794, 0.4535, 0.8768], ["O", 0.351, 0.1622, 0.9607], ["O", 0.3146, 0.6027, 0.7608], ["Sc", 0.5179, 0.3155, 0.9413], ["O", 0.6385, 0.5928, 0.773], ["Sc", 0.0489, 0.0417, 0.9159], ["Sc", 0.5309, 0.731, 0.773], ["Sc", 0.3163, 0.4175, 0.8314], ["B", 0.6022, 0.4387, 0.6465], ["B", 0.8625, 0.6053, 0.8237], ["O", 0.8524, 0.9815, 0.8958], ["O", 0.5699, 0.6861, 0.9243], ["O", 0.4298, 0.6753, 0.9621], ["B", 0.0715, 0.3622, 0.8152], ["O", 0.5041, 0.2604, 0.7466], ["O", 0.8787, 0.7821, 0.6962], ["B", 0.8761, 0.044, 0.6506], ["O", 0.5848, 0.707, 0.6864], ["O", 0.3462, 0.9532, 0.7197], ["O", 0.4448, 0.618, 0.8144], ["O", 0.379, 0.2465, 0.6816], ["O", 0.6135, 0.9128, 0.8868], ["Sc", 0.464, 0.7643, 0.6597], ["B", 0.7633, 0.0471, 0.9524], ["O", 0.51, 0.3415, 0.8957], ["O", 0.5991, 0.2369, 0.7922], ["B", 0.5991, 0.8411, 0.8614]]}, "structure_after_r2scan": {"lattice_angstrom": [[9.567, 5.524, 0.0], [-9.567, 5.524, 0.0], [0.0, 0.0, 46.982]], "sites_fractional": [["Ga", 0.9967, 0.5008, 0.5951], ["Ga", 0.1695, 0.8319, 0.5993], ["Ga", 0.9883, 0.9919, 0.5983], ["Ga", 0.1635, 0.3319, 0.5977], ["Ga", 0.3272, 0.6587, 0.5931], ["Ga", 0.3257, 0.1607, 0.5964], ["Ga", 0.498, 0.4927, 0.5972], ["Ga", 0.6583, 0.825, 0.5967], ["Ga", 0.4911, 0.9869, 0.5989], ["Ga", 0.6598, 0.3285, 0.5963], ["Ga", 0.8341, 0.6622, 0.5951], ["Ga", 0.8318, 0.1589, 0.5992], ["N", 0.1645, 0.6665, 0.5821], ["N", 0.3332, 0.9984, 0.5836], ["N", 0.1558, 0.1605, 0.5847], ["N", 0.3336, 0.4928, 0.5826], ["N", 0.4952, 0.827, 0.5824], ["N", 0.4931, 0.3264, 0.5827], ["N", 0.6652, 0.6606, 0.5837], ["N", 0.8249, 0.9924, 0.583], ["N", 0.6622, 0.159, 0.5864], ["N", 0.8263, 0.4932, 0.582], ["N", 0.0018, 0.8323, 0.5846], ["N", 0.9947, 0.3302, 0.5845], ["Ga", 0.1662, 0.6677, 0.5413], ["Ga", 0.3337, 0.9997, 0.5424], ["Ga", 0.1648, 0.1658, 0.5426], ["Ga", 0.3338, 0.4983, 0.5415], ["Ga", 0.5002, 0.8336, 0.5415], ["Ga", 0.4991, 0.3326, 0.5417], ["Ga", 0.6663, 0.6659, 0.542], ["Ga", 0.8325, 0.9993, 0.5421], ["Ga", 0.6661, 0.165, 0.5432], ["Ga", 0.8322, 0.4991, 0.5412], ["Ga", 0.0015, 0.8343, 0.5426], ["Ga", 0.9991, 0.3325, 0.5425], ["N", 0.0, 0.5, 0.5283], ["N", 0.1667, 0.8333, 0.5283], ["N", 0.0, 0.0, 0.5283], ["N", 0.1667, 0.3333, 0.5283], ["N", 0.3333, 0.6667, 0.5283], ["N", 0.3333, 0.1667, 0.5283], ["N", 0.5, 0.5, 0.5283], ["N", 0.6667, 0.8333, 0.5283], ["N", 0.5, 0.0, 0.5283], ["N", 0.6667, 0.3333, 0.5283], ["N", 0.8333, 0.6667, 0.5283], ["N", 0.8333, 0.1667, 0.5283], ["Ga", 0.0, 0.5, 0.4866], ["Ga", 0.1667, 0.8333, 0.4866], ["Ga", 0.0, 0.0, 0.4866], ["Ga", 0.1667, 0.3333, 0.4866], ["Ga", 0.3333, 0.6667, 0.4866], ["Ga", 0.3333, 0.1667, 0.4866], ["Ga", 0.5, 0.5, 0.4866], ["Ga", 0.6667, 0.8333, 0.4866], ["Ga", 0.5, 0.0, 0.4866], ["Ga", 0.6667, 0.3333, 0.4866], ["Ga", 0.8333, 0.6667, 0.4866], ["Ga", 0.8333, 0.1667, 0.4866], ["N", 0.1667, 0.6667, 0.473], ["N", 0.3333, 1.0, 0.473], ["N", 0.1667, 0.1667, 0.473], ["N", 0.3333, 0.5, 0.473], ["N", 0.5, 0.8333, 0.473], ["N", 0.5, 0.3333, 0.473], ["N", 0.6667, 0.6667, 0.473], ["N", 0.8333, 1.0, 0.473], ["N", 0.6667, 0.1667, 0.473], ["N", 0.8333, 0.5, 0.473], ["N", 0.0, 0.8333, 0.473], ["N", 1.0, 0.3333, 0.473], ["Ga", 0.1667, 0.6667, 0.4314], ["Ga", 0.3333, 1.0, 0.4314], ["Ga", 0.1667, 0.1667, 0.4314], ["Ga", 0.3333, 0.5, 0.4314], ["Ga", 0.5, 0.8333, 0.4314], ["Ga", 0.5, 0.3333, 0.4314], ["Ga", 0.6667, 0.6667, 0.4314], ["Ga", 0.8333, 1.0, 0.4314], ["Ga", 0.6667, 0.1667, 0.4314], ["Ga", 0.8333, 0.5, 0.4314], ["Ga", 0.0, 0.8333, 0.4314], ["Ga", 1.0, 0.3333, 0.4314], ["N", 0.0, 0.5, 0.4177], ["N", 0.1667, 0.8333, 0.4177], ["N", 0.0, 0.0, 0.4177], ["N", 0.1667, 0.3333, 0.4177], ["N", 0.3333, 0.6667, 0.4177], ["N", 0.3333, 0.1667, 0.4177], ["N", 0.5, 0.5, 0.4177], ["N", 0.6667, 0.8333, 0.4177], ["N", 0.5, 0.0, 0.4177], ["N", 0.6667, 0.3333, 0.4177], ["N", 0.8333, 0.6667, 0.4177], ["N", 0.8333, 0.1667, 0.4177], ["Ga", 0.0, 0.5, 0.3761], ["Ga", 0.1667, 0.8333, 0.3761], ["Ga", 0.0, 0.0, 0.3761], ["Ga", 0.1667, 0.3333, 0.3761], ["Ga", 0.3333, 0.6667, 0.3761], ["Ga", 0.3333, 0.1667, 0.3761], ["Ga", 0.5, 0.5, 0.3761], ["Ga", 0.6667, 0.8333, 0.3761], ["Ga", 0.5, 0.0, 0.3761], ["Ga", 0.6667, 0.3333, 0.3761], ["Ga", 0.8333, 0.6667, 0.3761], ["Ga", 0.8333, 0.1667, 0.3761], ["N", 0.1667, 0.6667, 0.3625], ["N", 0.3333, 1.0, 0.3625], ["N", 0.1667, 0.1667, 0.3625], ["N", 0.3333, 0.5, 0.3625], ["N", 0.5, 0.8333, 0.3625], ["N", 0.5, 0.3333, 0.3625], ["N", 0.6667, 0.6667, 0.3625], ["N", 0.8333, 1.0, 0.3625], ["N", 0.6667, 0.1667, 0.3625], ["N", 0.8333, 0.5, 0.3625], ["N", 0.0, 0.8333, 0.3625], ["N", 1.0, 0.3333, 0.3625], ["H", 0.3333, 1.0, 0.3407], ["H", 0.1667, 0.1667, 0.3407], ["H", 0.3333, 0.5, 0.3407], ["H", 0.5, 0.8333, 0.3407], ["H", 0.6667, 0.6667, 0.3407], ["H", 0.6667, 0.1667, 0.3407], ["H", 0.8333, 0.5, 0.3407], ["H", 0.0, 0.8333, 0.3407], ["H", 1.0, 0.3333, 0.3407], ["Ga", 0.0049, 0.5048, 0.0056], ["Ga", 0.1695, 0.8407, 0.9985], ["Ga", 0.0028, 0.9996, 0.9983], ["Ga", 0.1683, 0.3378, 0.9976], ["Ga", 0.3447, 0.6669, 0.0002], ["Ga", 0.3374, 0.1708, 0.9997], ["Ga", 0.5026, 0.5027, 0.0001], ["Ga", 0.6734, 0.8468, 0.0012], ["Ga", 0.4973, 0.0017, 0.0009], ["Ga", 0.6714, 0.3373, 0.9997], ["Ga", 0.838, 0.676, 1.0], ["Ga", 0.839, 0.1707, 0.0027], ["N", 0.1759, 0.6716, 0.0117], ["N", 0.334, 0.0048, 0.0146], ["N", 0.1674, 0.1705, 0.0115], ["N", 0.3353, 0.4987, 0.0139], ["N", 0.5028, 0.8373, 0.0147], ["N", 0.5043, 0.3389, 0.0138], ["N", 0.6675, 0.6731, 0.0128], ["N", 0.8424, 0.0051, 0.015], ["N", 0.6685, 0.1691, 0.0136], ["N", 0.8388, 0.5078, 0.0135], ["N", 0.0043, 0.8375, 0.0145], ["N", 0.0048, 0.3388, 0.0144], ["Ga", 0.1699, 0.6697, 0.0551], ["Ga", 0.3332, 0.0008, 0.0553], ["Ga", 0.1663, 0.1667, 0.054], ["Ga", 0.3334, 0.4992, 0.0551], ["Ga", 0.5006, 0.8342, 0.0556], ["Ga", 0.4999, 0.3338, 0.055], ["Ga", 0.6664, 0.6675, 0.0548], ["Ga", 0.8351, 0.9999, 0.0557], ["Ga", 0.6659, 0.1666, 0.0551], ["Ga", 0.8326, 0.5011, 0.0556], ["Ga", 0.0009, 0.8346, 0.0551], ["Ga", 0.0013, 0.3331, 0.056], ["N", 0.0, 0.5, 0.0689], ["N", 0.1667, 0.8333, 0.0689], ["N", 0.0, 0.0, 0.0689], ["N", 0.1667, 0.3333, 0.0689], ["N", 0.3333, 0.6667, 0.0689], ["N", 0.3333, 0.1667, 0.0689], ["N", 0.5, 0.5, 0.0689], ["N", 0.6667, 0.8333, 0.0689], ["N", 0.5, 0.0, 0.0689], ["N", 0.6667, 0.3333, 0.0689], ["N", 0.8333, 0.6667, 0.0689], ["N", 0.8333, 0.1667, 0.0689], ["Ga", 0.0, 0.5, 0.1106], ["Ga", 0.1667, 0.8333, 0.1106], ["Ga", 0.0, 0.0, 0.1106], ["Ga", 0.1667, 0.3333, 0.1106], ["Ga", 0.3333, 0.6667, 0.1106], ["Ga", 0.3333, 0.1667, 0.1106], ["Ga", 0.5, 0.5, 0.1106], ["Ga", 0.6667, 0.8333, 0.1106], ["Ga", 0.5, 0.0, 0.1106], ["Ga", 0.6667, 0.3333, 0.1106], ["Ga", 0.8333, 0.6667, 0.1106], ["Ga", 0.8333, 0.1667, 0.1106], ["N", 0.1667, 0.6667, 0.1242], ["N", 0.3333, 1.0, 0.1242], ["N", 0.1667, 0.1667, 0.1242], ["N", 0.3333, 0.5, 0.1242], ["N", 0.5, 0.8333, 0.1242], ["N", 0.5, 0.3333, 0.1242], ["N", 0.6667, 0.6667, 0.1242], ["N", 0.8333, 1.0, 0.1242], ["N", 0.6667, 0.1667, 0.1242], ["N", 0.8333, 0.5, 0.1242], ["N", 0.0, 0.8333, 0.1242], ["N", 1.0, 0.3333, 0.1242], ["Ga", 0.1667, 0.6667, 0.1658], ["Ga", 0.3333, 1.0, 0.1658], ["Ga", 0.1667, 0.1667, 0.1658], ["Ga", 0.3333, 0.5, 0.1658], ["Ga", 0.5, 0.8333, 0.1658], ["Ga", 0.5, 0.3333, 0.1658], ["Ga", 0.6667, 0.6667, 0.1658], ["Ga", 0.8333, 1.0, 0.1658], ["Ga", 0.6667, 0.1667, 0.1658], ["Ga", 0.8333, 0.5, 0.1658], ["Ga", 0.0, 0.8333, 0.1658], ["Ga", 1.0, 0.3333, 0.1658], ["N", 0.0, 0.5, 0.1795], ["N", 0.1667, 0.8333, 0.1795], ["N", 0.0, 0.0, 0.1795], ["N", 0.1667, 0.3333, 0.1795], ["N", 0.3333, 0.6667, 0.1795], ["N", 0.3333, 0.1667, 0.1795], ["N", 0.5, 0.5, 0.1795], ["N", 0.6667, 0.8333, 0.1795], ["N", 0.5, 0.0, 0.1795], ["N", 0.6667, 0.3333, 0.1795], ["N", 0.8333, 0.6667, 0.1795], ["N", 0.8333, 0.1667, 0.1795], ["Ga", 0.0, 0.5, 0.2211], ["Ga", 0.1667, 0.8333, 0.2211], ["Ga", 0.0, 0.0, 0.2211], ["Ga", 0.1667, 0.3333, 0.2211], ["Ga", 0.3333, 0.6667, 0.2211], ["Ga", 0.3333, 0.1667, 0.2211], ["Ga", 0.5, 0.5, 0.2211], ["Ga", 0.6667, 0.8333, 0.2211], ["Ga", 0.5, 0.0, 0.2211], ["Ga", 0.6667, 0.3333, 0.2211], ["Ga", 0.8333, 0.6667, 0.2211], ["Ga", 0.8333, 0.1667, 0.2211], ["N", 0.1667, 0.6667, 0.2347], ["N", 0.3333, 1.0, 0.2347], ["N", 0.1667, 0.1667, 0.2347], ["N", 0.3333, 0.5, 0.2347], ["N", 0.5, 0.8333, 0.2347], ["N", 0.5, 0.3333, 0.2347], ["N", 0.6667, 0.6667, 0.2347], ["N", 0.8333, 1.0, 0.2347], ["N", 0.6667, 0.1667, 0.2347], ["N", 0.8333, 0.5, 0.2347], ["N", 0.0, 0.8333, 0.2347], ["N", 1.0, 0.3333, 0.2347], ["H", 0.3333, 1.0, 0.2565], ["H", 0.1667, 0.1667, 0.2565], ["H", 0.3333, 0.5, 0.2565], ["H", 0.5, 0.8333, 0.2565], ["H", 0.6667, 0.6667, 0.2565], ["H", 0.6667, 0.1667, 0.2565], ["H", 0.8333, 0.5, 0.2565], ["H", 0.0, 0.8333, 0.2565], ["H", 1.0, 0.3333, 0.2565], ["B", 0.7342, 0.3384, 0.7241], ["Sc", 0.7693, 0.7737, 0.6603], ["B", 0.1298, 0.8077, 0.8135], ["O", 0.381, 0.3555, 0.7972], ["O", 0.78, 0.4769, 0.7163], ["O", 0.9227, 0.9591, 0.6367], ["O", 0.6459, 0.477, 0.6762], ["O", 0.5524, 0.9232, 0.7848], ["O", 0.8782, 0.7719, 0.8372], ["O", 0.8524, 0.1683, 0.9641], ["O", 0.4761, 0.1744, 0.8627], ["O", 0.3035, 0.5264, 0.6741], ["O", 0.9422, 0.3762, 0.8152], ["B", 0.1903, 0.5847, 0.7649], ["B", 0.8186, 0.9711, 0.8114], ["B", 0.7774, 0.6769, 0.7666], ["Sc", 0.3278, 0.7346, 0.8312], ["O", 0.8476, 0.6024, 0.766], ["O", 0.1969, 0.1763, 0.7612], ["O", 0.1185, 0.3077, 0.8143], ["Sc", 0.396, 0.3649, 0.7555], ["O", 0.8097, 0.9709, 0.6769], ["Sc", 0.2436, 0.019, 0.8639], ["Sc", 0.736, 0.7748, 0.8985], ["B", 0.7295, 0.0261, 0.9013], ["O", 0.8415, 0.7117, 0.9623], ["O", 0.114, 0.9216, 0.8206], ["O", 0.8555, 0.8017, 0.7521], ["B", 0.3009, 0.7843, 0.887], ["O", 0.954, 0.008, 0.8191], ["O", 0.4989, 0.168, 0.9143], ["O", 0.4608, 0.9705, 0.9628], ["O", 0.1181, 0.2465, 0.9198], ["O", 0.134, 0.7592, 0.7142], ["B", 0.9188, 0.8329, 0.9481], ["B", 0.9165, 0.5893, 0.6457], ["Sc", 0.8433, 0.9224, 0.7182], ["O", 0.1767, 0.3687, 0.636], ["O", 0.2199, 0.0429, 0.9045], ["O", 0.7713, 0.5388, 0.8229], ["O", 0.6721, 0.2348, 0.7058], ["B", 0.4928, 0.6211, 0.9482], ["O", 0.915, 0.8294, 0.9185], ["O", 0.6783, 0.3642, 0.9621], ["O", 0.3135, 0.6682, 0.8787], ["O", 0.3069, 0.623, 0.6317], ["B", 0.1505, 0.1876, 0.7339], ["O", 0.7287, 0.8394, 0.8028], ["O", 0.6232, 0.7878, 0.6351], ["O", 0.2004, 0.8585, 0.6373], ["O", 0.9849, 0.9698, 0.9588], ["B", 0.5648, 0.6744, 0.7161], ["Sc", 0.8598, 0.4583, 0.7915], ["O", 0.2568, 0.307, 0.7207], ["O", 0.306, 0.4536, 0.8728], ["O", 0.0121, 0.6751, 0.8171], ["O", 0.6524, 0.3578, 0.6349], ["O", 0.0379, 0.9729, 0.8644], ["O", 0.6863, 0.9161, 0.9636], ["O", 0.3132, 0.8111, 0.678], ["O", 0.4948, 0.5381, 0.7265], ["O", 0.2502, 0.8191, 0.8055], ["Sc", 0.9457, 0.6977, 0.7264], ["O", 0.7417, 0.3175, 0.7534], ["O", 0.3747, 0.0449, 0.6666], ["O", 0.2786, 0.1756, 0.8351], ["O", 0.518, 0.4807, 0.6375], ["O", 0.312, 0.1781, 0.6345], ["Sc", 0.312, 0.9998, 0.9378], ["Sc", 0.4791, 0.2774, 0.8248], ["Sc", 0.655, 0.6631, 0.8282], ["Sc", 0.4958, 0.8551, 0.9375], ["O", 0.6201, 0.79, 0.733], ["O", 0.6895, 0.0539, 0.927], ["B", 0.3552, 0.1552, 0.6591], ["Sc", 0.465, 0.133, 0.707], ["Sc", 0.4036, 0.4342, 0.6885], ["O", 0.849, 0.6601, 0.6355], ["O", 0.4465, 0.9155, 0.6364], ["O", 0.1846, 0.5323, 0.8269], ["B", 0.9923, 0.9176, 0.8372], ["O", 0.5155, 0.449, 0.8464], ["O", 0.165, 0.8582, 0.9609], ["O", 0.5011, 0.5093, 0.9587], ["O", 0.6569, 0.8145, 0.8598], ["O", 0.9947, 0.5497, 0.6318], ["O", 0.8433, 0.1299, 0.6376], ["B", 0.3252, 0.9056, 0.6522], ["O", 0.5432, 0.9209, 0.8349], ["O", 0.1699, 0.3933, 0.9614], ["B", 0.5074, 0.2292, 0.8892], ["Sc", 0.1564, 0.1574, 0.8032], ["O", 0.7648, 0.0592, 0.8132], ["B", 0.2517, 0.4972, 0.6468], ["B", 0.2674, 0.836, 0.7048], ["O", 0.2219, 0.4981, 0.9166], ["B", 0.6198, 0.9718, 0.8091], ["O", 0.2692, 0.8401, 0.8641], ["B", 0.1665, 0.3712, 0.9326], ["B", 0.7688, 0.4964, 0.6872], ["B", 0.6104, 0.2787, 0.7657], ["B", 0.2773, 0.5315, 0.8899], ["O", 0.3378, 0.8416, 0.9131], ["O", 0.0607, 0.5396, 0.7655], ["O", 0.0233, 0.0947, 0.7245], ["O", 0.892, 0.5503, 0.6742], ["O", 0.6859, 0.6058, 0.8764], ["B", 0.5804, 0.4761, 0.8727], ["O", 0.3606, 0.1819, 0.961], ["O", 0.3191, 0.6211, 0.7643], ["Sc", 0.5257, 0.3338, 0.9403], ["O", 0.6454, 0.6205, 0.7785], ["Sc", 0.0441, 0.0505, 0.9095], ["Sc", 0.5415, 0.7423, 0.7751], ["Sc", 0.3219, 0.4468, 0.831], ["B", 0.6047, 0.4347, 0.6471], ["B", 0.8885, 0.6608, 0.827], ["O", 0.8344, 0.9997, 0.8992], ["O", 0.5605, 0.6965, 0.9241], ["O", 0.4231, 0.6781, 0.9631], ["B", 0.073, 0.4036, 0.8187], ["O", 0.5017, 0.2565, 0.748], ["O", 0.8632, 0.7733, 0.6979], ["B", 0.8619, 0.0314, 0.6503], ["O", 0.5719, 0.6865, 0.6868], ["O", 0.3654, 0.9454, 0.7204], ["O", 0.4611, 0.6462, 0.8173], ["O", 0.3939, 0.2464, 0.6821], ["O", 0.6308, 0.9961, 0.8805], ["Sc", 0.4552, 0.7533, 0.6598], ["B", 0.7541, 0.0508, 0.9529], ["O", 0.5485, 0.3749, 0.8933], ["O", 0.6159, 0.2852, 0.7943], ["B", 0.617, 0.9106, 0.8581]]}, "definitions": "The barrier for holes is the channel's valence edge less the insulator's, and that for electrons is the insulator's conduction edge less the channel's. By our own rule, the glass's valence edge passes over one filled level for every 20 anions, which in oxides usually puts it 0.2 to 0.7 eV under the highest, and with nitrogen can put it further. Its conduction edge passes over up to as many empty levels that are spread over fewer than ten atoms.", "run_times": ["r²SCAN and HSE06 on the channel's crystal (4 atoms): 11 s on 16 vCPUs (Intel Xeon).", "melt, quench and vibrations of the glass with PET-MAD, 6 runs (120 atoms): 2,357 to 3,299 s each on 4 vCPUs (AMD EPYC).", "r²SCAN relaxation of the glass in the DFT code, 6 runs (120 atoms): 150 to 556 s each on 16 vCPUs (AMD EPYC).", "levels of the glass in the DFT code, once with HSE06 and twice with dielectric-dependent PBE0, 6 runs (120 atoms): 279 to 596 s each on 16 vCPUs (AMD EPYC, Intel Xeon).", "melt and quench of the insulator on the channel with PET-MAD, 10 runs (302 atoms): 1,391 to 3,081 s each on 16 vCPUs (AMD EPYC, Intel Xeon).", "r²SCAN relaxation of the stack in the DFT code, 10 runs (392 atoms): 294 to 1,045 s each on 16 vCPUs (AMD EPYC, Intel Xeon)."]}